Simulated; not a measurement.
{"series": "Binding of NO₃⁻, to give Cu(II) with n × nitrate, at a net charge of +2 − n", "what_changes": "the number of ligands, n", "about": "These values are gathered from the members' own records, and the series may have further members that aren't given here. A pair of members is compared in the methods that have both. The methods disagree on it if two put it in opposite orders, each by more than any stated margin, and it's otherwise too close to tell if one is within that margin. Signs are counted likewise. A percentage is null where the mean size is within the margin. Agreement between methods doesn't show that they're right.", "quantities": [{"quantity": "log₁₀ K of binding, with 12 outer waters", "methods_and_checks": ["Single points in def2-TZVPD and SMD water, with any CCSD(T) in a local approximation (DLPNO) and near its basis limit, on B3LYP-D4's structures and vibrations of the lowest forms that a learned potential proposed, at 25 °C. Any CCSD(T) has ωB97M-V's outer waters. All methods share their arrangements, which scatter by about 6 kJ/mol a solute, so small differences between members may be chance. Against 553 binding constants that were measured, or follow from measured constants, ωB97M-V's values with 12 outer waters were 2.5 powers of ten off on average (50% of their mean size), with a mean error of +1.8. The other methods' average misses were: PBE0-D3(BJ) 3.3, r²SCAN-D4 2.9, CCSD(T) 2.5 (on 131). Between like-charged cases that differ only in the ion or the ligand, the 2741 changes were off by 67% of their measured mean size, and 92% of the 1754 of a power of ten or more had the right sign. Within one oxidation state, the 2708 changes were off by 67% of their measured mean size, and 92% of the 1736 of a power of ten or more had the right sign. The check of ωB97M-V, whose marks were 2 powers of ten, 50% and 85%, was missed."], "members": [{"member": "n = 1", "note": "[Cu(H₂O)₆]²⁺ + NO₃⁻ ⇌ [Cu(NO₃)(H₂O)₅]⁺ + H₂O.", "ωB97M-V": 0.7, "PBE0-D3(BJ)": 1.8, "r²SCAN-D4": 1.8}, {"member": "n = 2", "note": "[Cu(NO₃)(H₂O)₅]⁺ + NO₃⁻ ⇌ [Cu(NO₃)₂(H₂O)₄] + H₂O.", "ωB97M-V": 0.4, "PBE0-D3(BJ)": 1.5, "r²SCAN-D4": 1.3}, {"member": "n = 3", "note": "[Cu(NO₃)₂(H₂O)₄] + NO₃⁻ ⇌ [Cu(NO₃)₃(H₂O)₃]⁻ + H₂O.", "ωB97M-V": 0.7, "PBE0-D3(BJ)": 0.5, "r²SCAN-D4": 1.6}], "agreement": {"margin": 0.5, "all methods": {"on_each_member's_sign": {"agree": 1, "disagree": 0, "too_close_to_tell": 2}, "on_each_pair's_order": {"agree": 0, "disagree": 0, "too_close_to_tell": 3}}, "PBE0-D3(BJ) against ωB97M-V": {"on_each_member's_sign": {"agree": 1, "disagree": 0, "too_close_to_tell": 2}, "on_each_pair's_order": {"agree": 0, "disagree": 0, "too_close_to_tell": 3}, "mean_difference": 0.667, "mean_absolute_difference_as_percent_of_the_mean_size": 133.3, "mean_absolute_difference_in_changes_between_members_as_percent_of_their_mean_size": null}, "r²SCAN-D4 against ωB97M-V": {"on_each_member's_sign": {"agree": 2, "disagree": 0, "too_close_to_tell": 1}, "on_each_pair's_order": {"agree": 0, "disagree": 0, "too_close_to_tell": 3}, "mean_difference": 0.967, "mean_absolute_difference_as_percent_of_the_mean_size": 161.1, "mean_absolute_difference_in_changes_between_members_as_percent_of_their_mean_size": null}}}, {"quantity": "log₁₀ K of binding, with no outer waters", "methods_and_checks": ["Single points in def2-TZVPD and SMD water, with any CCSD(T) in a local approximation (DLPNO) and near its basis limit, on B3LYP-D4's structures and vibrations of the lowest forms that a learned potential proposed, at 25 °C. Each species' form was chosen by ωB97M-V, allowing for outer waters, and so needn't be its lowest without them, or in another method. Against 553 binding constants that were measured, or follow from measured constants, ωB97M-V's values with no outer waters were 9.3 powers of ten off on average (185% of their mean size), with a mean error of +9.3. The other methods' average misses were: PBE0-D3(BJ) 10.0, r²SCAN-D4 10.1, LC-ωPBE-D3(BJ) 10.4, CCSD(T) 9.1 (on 188). Between like-charged cases that differ only in the ion or the ligand, the 2741 changes were off by 121% of their measured mean size, and 93% of the 1754 of a power of ten or more had the right sign. Within one oxidation state, the 2708 changes were off by 120% of their measured mean size, and 93% of the 1736 of a power of ten or more had the right sign. The check of ωB97M-V, whose marks were 2 powers of ten, 50% and 85%, was missed."], "members": [{"member": "n = 1", "note": "[Cu(H₂O)₆]²⁺ + NO₃⁻ ⇌ [Cu(NO₃)(H₂O)₅]⁺ + H₂O.", "ωB97M-V": 2.1, "PBE0-D3(BJ)": 2.2, "r²SCAN-D4": 3.8, "LC-ωPBE-D3(BJ)": 1.8}, {"member": "n = 2", "note": "[Cu(NO₃)(H₂O)₅]⁺ + NO₃⁻ ⇌ [Cu(NO₃)₂(H₂O)₄] + H₂O.", "ωB97M-V": 1.0, "PBE0-D3(BJ)": 1.0, "r²SCAN-D4": 2.2, "LC-ωPBE-D3(BJ)": 0.6}, {"member": "n = 3", "note": "[Cu(NO₃)₂(H₂O)₄] + NO₃⁻ ⇌ [Cu(NO₃)₃(H₂O)₂]⁻ + 2 H₂O.", "ωB97M-V": 2.1, "PBE0-D3(BJ)": 2.0, "r²SCAN-D4": 3.2, "LC-ωPBE-D3(BJ)": 2.6}], "agreement": {"margin": 0.5, "all methods": {"on_each_member's_sign": {"agree": 3, "disagree": 0}, "on_each_pair's_order": {"agree": 2, "disagree": 1}}, "PBE0-D3(BJ) against ωB97M-V": {"on_each_member's_sign": {"agree": 3, "disagree": 0}, "on_each_pair's_order": {"agree": 2, "disagree": 0, "too_close_to_tell": 1}, "mean_difference": 0.0, "mean_absolute_difference_as_percent_of_the_mean_size": 3.8, "mean_absolute_difference_in_changes_between_members_as_percent_of_their_mean_size": 18.2}, "r²SCAN-D4 against ωB97M-V": {"on_each_member's_sign": {"agree": 3, "disagree": 0}, "on_each_pair's_order": {"agree": 2, "disagree": 0, "too_close_to_tell": 1}, "mean_difference": 1.33, "mean_absolute_difference_as_percent_of_the_mean_size": 76.9, "mean_absolute_difference_in_changes_between_members_as_percent_of_their_mean_size": 54.5}, "LC-ωPBE-D3(BJ) against ωB97M-V": {"on_each_member's_sign": {"agree": 3, "disagree": 0}, "on_each_pair's_order": {"agree": 2, "disagree": 0, "too_close_to_tell": 1}, "mean_difference": -0.0667, "mean_absolute_difference_as_percent_of_the_mean_size": 23.1, "mean_absolute_difference_in_changes_between_members_as_percent_of_their_mean_size": 81.8}}}, {"quantity": "the product's shortest bond from the centre to that ligand, in Å", "methods_and_checks": ["B3LYP-D4 in C-PCM water, with no outer waters. Each species' form was chosen by ωB97M-V, allowing for outer waters, and so needn't be its lowest without them, or in another method."], "members": [{"member": "n = 1", "note": "In [Cu(NO₃)(H₂O)₅]⁺.", "B3LYP-D4": 2.038}, {"member": "n = 2", "note": "In [Cu(NO₃)₂(H₂O)₄].", "B3LYP-D4": 2.055}, {"member": "n = 3", "note": "In [Cu(NO₃)₃(H₂O)₂]⁻.", "B3LYP-D4": 1.997}]}]}